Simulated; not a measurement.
{"formula": "SrIn2S4", "space_group": "Fddd", "property": "point defect", "of": {"defect": "interstitial H"}, "method": {"name": "DD-RSH-CAM supercell at one k-point, with the atoms held where r²SCAN+rVV10 left them after a search in PBEsol, and corrected for its size", "program": "VASP 6.6.1, with our DFT code for the band gap and the permittivities, and pydefect 0.10.1 for the correction", "known_error": "Hydrogen's levels were 0.13 eV from measured ones on average in eight semiconductors, though in wide gaps it came out deep where a shallow state is also seen."}, "notes": ["Charges from +1 to −1 were calculated, in a supercell of 56 atoms whose images lie 12.3 Å apart. There, at one mean-value k-point, away from Γ, VASP relaxed eleven defect structures with PBEsol, and then, with r²SCAN+rVV10, the best at each charge that the defect held. A relaxation stops, often at its first step in the second functional, once it is predicted to gain under 4 meV more in the first or 8 meV in the second, and that gain is counted. One that runs out of steps may have up to 50 meV left. The size correction (after Kumagai and Oba) uses a static permittivity of 8.1 to 10.9 by axis.", "VASP then ran DD-RSH-CAM on four of the defect's structures and on the perfect cell, with the atoms held. Those are the states that were stable in r²SCAN or might become so, and the hybrid hasn't tested any other charge. The valence-band top is the perfect cell's highest level, moved by r²SCAN's step from its k-point to the true top, and the gap of 3.8 eV is DD-RSH-CAM's by our DFT code. DD-RSH-CAM's share of exact exchange falls from 100% at short range to 19% at long range, which is the inverse of the crystal's electronic permittivity, and is half way between at 0.4 Å.", "Only its likeliest places were calculated, so a lower one may have been missed. Only the nearest neighbours are listed, so longer bonds may be left out.", "The remaining notes are on the crystal's structure and ground state.", "The gap in r²SCAN+rVV10 is typically 20 to 30% too narrow, by our tests."], "structure": {"origin_choice": 2, "cell": {"a": 13.066, "b": 20.901, "c": 21.098}, "sites": [["Sr", "8a", 0.125, 0.125, 0.125], ["Sr", "8b", 0.125, 0.125, 0.625], ["Sr", "16f", 0.125, 0.3717, 0.125], ["In", "32h", 0.0911, 0, 0.9464], ["In", "32h", 0.1242, 0.2507, 0.488], ["S", "32h", -0.0011, 0.0895, 0.9997], ["S", "32h", 0.006, 0.0016, 0.1565], ["S", "32h", 0.0014, 0.0888, 0.5], ["S", "32h", 0.0182, -0.0014, 0.6628]], "relaxed_in": "r²SCAN+rVV10", "starting_structure": "a measured one from the Crystallography Open Database"}, "values": {"host_band_gap_eV": 3.83, "stable_charges": [1, -1], "transition_levels": [{"charges": "+1/-1", "above_valence_band_eV": 2.74, "below_conduction_band_eV": 1.09}]}, "ground_state": {"method": "r²SCAN+rVV10", "program": "our DFT code", "energy_above_hull_meV_per_atom": 0, "magnetic_order": "none"}, "notes_on_the_results": {"notes": ["As the Fermi level rises through the gap, the defect's charge goes from +1 to −1. (+1/−1) lies 2.74 eV above the valence-band top and 1.09 eV below the conduction-band bottom. It takes more than one electron at once (negative U), and there the charge 0 lies 0.50 eV higher.", "Counting from the valence-band top, the study from r²SCAN+rVV10's energies, in HSE06's gap of 3.2 eV, has (+1/−1) at 2.20 eV. That puts (+1/−1) 1.02 eV below HSE06's conduction-band bottom.", "At a charge of +1, it has 1 S at 1.33 Å. At a charge of −1, it has 1 In at 1.82 Å, and one In atom has moved 0.7 Å towards it."]}, "run_times": {"this_property": ["Our DFT code, r²SCAN DFPT permittivity and Born charges with their ground state (56 atoms, 16 k-points, further k-points of its own for the field's response): 1.8 min on 16 vCPUs (AMD EPYC).", "Our DFT code, RPA@r²SCAN dielectric matrix at one q-point with its ground state (56 atoms, 1 k-point, 6,009 empty bands, 100 eV screening cutoff): 19 min on 16 vCPUs (Intel Xeon).", "Our DFT code, DD-RSH-CAM single point (56 atoms, 4 k-points): 13 min on 32 vCPUs (AMD EPYC).", "Our DFT code, DD-RSH-CAM's screened stand-in single point with band energies (56 atoms, 4 k-points, bands at 2 k-points): 9.1 min on 32 vCPUs (AMD EPYC).", "Our DFT code, r²SCAN single point, 2 runs (56 atoms): 15 s (2×2×2 k-mesh) and 24 s (3×3×3 k-mesh) on 16 vCPUs (AMD EPYC).", "Our DFT code, r²SCAN single point with band energies, 2 runs (56 atoms, 2×2×2 k-mesh): 33 s (bands at 11 k-points) and 68 s (bands at 36 k-points) on 16 vCPUs (AMD EPYC).", "Our DFT code, HSE06 single point with band energies (56 atoms, 4 k-points, bands at 2 k-points): 4.2 min on 32 vCPUs (AMD EPYC).", "Our DFT code, r²SCAN single point with band energies (56 atoms, 3×3×3 k-mesh, bands at 4 k-points): 26 s on 16 vCPUs (AMD EPYC).", "Our DFT code, r²SCAN DFPT Γ-point phonons, permittivity and Born charges with their ground state (56 atoms, 16 k-points, further k-points of its own for the field's response): 10 min on 16 vCPUs (AMD EPYC).", "pydefect, finite-size charge corrections, 18 runs: 2 to 4 s each on 4 vCPUs, summing to 49 s.", "Its runs, timed or not, include those on the perfect crystal, and the semilocal search for the defect's structures."]}}